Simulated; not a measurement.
{"formula": "Rh5Al2As", "space_group": "Pbam", "property": "relaxed structure and formation energy", "method": {"name": "r²SCAN", "program": "dft", "known_error": "On alloys and other crystals with few anions or none in our tests, it missed measured formation enthalpies by 0.05 eV per atom and volumes by 1.5% on average. Its competing phases and elements may have used any of our builds. Put on one zero, their energies agreed within 0.13 meV per atom in nine of ten, but about one magnetic run in fifty ended in another state."}, "notes": ["A learned potential took the relaxation's first steps, and DFT finished it. No distortion of lower symmetry was looked for, except any that an order of spins or orbitals brings, so the crystal may be unstable against one.", "The hull is built from a list of measured and predicted phases of these elements, in the same method. Most of those were relaxed by a learned potential and then loosely by DFT, which in a few left the potential's cell as it was.", "In our tests the cohesive energies of 22 transition metals missed by 0.4 eV per atom on average, and a compound carries its elements' errors in proportion.", "The states at the Fermi level are averaged over about 0.1 eV.", "A label such as Rh1 counts that element's sites, in the structure's order.", "The formation energy is relative to fcc Rh, fcc Al and black As (not its usual form).", "Our list of phases has no other structure of this formula, so none was compared."], "values": {"formation_energy_eV_per_atom": -0.733, "energy_above_hull_meV_per_atom": 47, "cohesive_energy_eV_per_atom": 5.39, "band_gap_eV": 0.0, "states_at_fermi_level_per_eV_per_atom": 0.68, "unenhanced_sommerfeld_coefficient_mJ_per_K2_per_mol_of_atoms": 1.61, "density_g_per_cm3": 9.74, "volume_Å3_per_atom": 13.71, "magnetic_order": "none", "dimensions_of_bonding": 3, "is_polar": false, "nearest_neighbours_Å": {"Rh–As": 2.4, "Rh–Al": 2.47}, "neighbours": {"Rh1": "4 Al at 2.59 Å, 2 As at 2.68 Å and 8 Rh (2 at 2.86, 4 at 2.89 and 2 at 3.02 Å)", "Rh2": "1 As at 2.40 Å, 4 Al (2 at 2.54 and 2 at 2.76 Å) and 8 Rh at 2.73 to 3.02 Å", "Rh3": "2 As at 2.45 Å, 4 Al at 2.47 to 2.96 Å and 7 Rh at 2.79 to 2.89 Å", "Al": "10 Rh at 2.47 to 2.96 Å", "As": "8 Rh (2 at 2.40, 4 at 2.45 and 2 at 2.68 Å) [AsRh₈ cube]"}, "shortest_distances_of_other_pairs_Å": {"Al–Al": 3.25}, "lowest_mixture_of_other_formulas": [{"formula": "RhAl", "space_group": "Pm-3m", "share_of_atoms": 0.5, "formation_energy_eV_per_atom": -1.167, "structure_is_from": "the Materials Project"}, {"formula": "Rh2As", "space_group": "Fm-3m", "share_of_atoms": 0.375, "formation_energy_eV_per_atom": -0.525, "structure_is_from": "the Materials Project"}, {"formula": "Rh", "share_of_atoms": 0.125}], "energy_above_that_mixture_meV_per_atom": 47}, "structure": {"cell": {"a": 5.365, "b": 10.124, "c": 4.038}, "sites": [["Rh", "2a", 0, 0, 0], ["Rh", "4g", 0.1327, 0.2738, 0], ["Rh", "4h", 0.1681, 0.6051, 0.5], ["Al", "4h", 0.1216, 0.8532, 0.5], ["As", "2c", 0, 0.5, 0]], "relaxed_in": "r²SCAN", "before_relaxation": {"source": "a calculated one, made by putting other elements into a structure from the Materials Project or the Crystallography Open Database and relaxing it with the learned potential PET-OMat", "space_group": "Pbam", "cell": {"a": 5.432, "b": 10.194, "c": 4.059}, "sites": [["Rh", "2a", 0, 0, 0], ["Rh", "4g", 0.1347, 0.2739, 0], ["Rh", "4h", 0.1695, 0.605, 0.5], ["Al", "4h", 0.1215, 0.853, 0.5], ["As", "2c", 0, 0.5, 0]]}}, "notes_on_the_results": {"notes": ["The relaxed crystal is itself among the listed phases, one built by analogy with a form of Rh₅Ga₂As.", "No lower state came from starting with parallel or opposed spins. The first, coarse run had moments, which died in the relaxation."]}, "run_times": {"relaxation_and_ground_state": ["The learned potential PET-MAD, first guess at the structure, which DFT may not use (16 atoms): 8 s on 4 vCPUs (AMD EPYC).", "r²SCAN single point, 2 runs (16 atoms): 18 s (168 k-points, light settings) and 19 s (48 k-points, spin-polarised) on 4 vCPUs (AMD EPYC).", "r²SCAN single point, 11 runs (16 atoms): from 9 s to 19 s (both of those: 168 k-points, spin-polarised, light settings) on 16 vCPUs (AMD EPYC), summing to 2.7 min.", "r²SCAN relaxation, 2 runs (16 atoms, 180 k-points, spin-polarised, 6 steps): 26 to 30 s each on 16 vCPUs (AMD EPYC).", "r²SCAN single point with band energies (16 atoms, 210 k-points, bands at 197 k-points): 19 s on 16 vCPUs (AMD EPYC).", "Together these used 66 vCPU-minutes."]}}